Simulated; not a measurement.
{"formula": "BaZnBi3", "space_group": "Pmn2_1", "property": "optical response and colour of a metal", "method": {"name": "r²SCAN+rVV10", "program": "dft", "known_error": "In our tests on 21 metals, its reflectance near 633 nm missed the measured one by 4 percentage points in the median, but by 19 to 28 in copper, TiN and AuAl₂, and in an earlier test by 38 in VN."}, "notes": ["The spectrum is that of independent particles, without local fields or spin–orbit coupling. The free electrons' damping isn't calculated, but taken as 0.1 eV. The transitions between bands are smeared by 0.1 eV, and their lifetimes, which would smooth peaks and dips, are left out.", "A reflectance is a flat surface's at normal incidence, and the colour is that of its mirror reflection in daylight. They and ε are means over polarisations. The film is free-standing and has that mean ε, and the sunlight is AM1.5G. The sphere is far smaller than the wavelength, and a value for a range is a mean over photon energy. The dip is the lowest clear local minimum from 390 to 750 nm, and its place is only rough.", "The lowest plasmon is taken as the first energy at which ε₁ rises through zero with an ε₂ under 2, or under 5 if that zero is sharp. The strongest peak of energy loss can lie far higher. Over 8 eV ε₁ often grazes zero, so the plasmon can be many eV wide, and another zero could have counted. Its energy hasn't been tested against measurement."], "structure": {"cell": {"a": 6.931, "b": 6.952, "c": 6.68}, "sites": [["Ba", "2a", 0, 0.2102, 0], ["Zn", "2a", 0, 0.6169, 0.3207], ["Bi", "2a", 0, 0.898, 0.6081], ["Bi", "4b", 0.2508, 0.3073, 0.4759]], "relaxed_in": "r²SCAN+rVV10", "starting_structure": "a calculated one from the Alexandria database"}, "values": {"unscreened_plasma_energy_of_free_electrons_eV": 3.41, "least_unscreened_plasma_energy_over_polarisations_eV": 2.78, "polarisation_of_plasmon_and_onset": "along a", "lowest_plasmon_eV": 10.76, "interband_onset_eV": null, "reflectance_percent": {"450 nm": 47, "550 nm": 52, "633 nm": 54, "650 nm": 55}, "permittivity_at_633_nm": {"ε1": -2.8, "ε2": 17}, "dip_in_reflectance": {"wavelength_nm": 470, "reflectance_percent": 46}, "interband_ε2": {"0.5 eV": 55, "0.75 eV": 47, "1 eV": 38, "1.25 eV": 28, "1.5 eV": 26, "2 eV": 17, "3 eV": 14, "5 eV": 5.9}, "plasmonic_quality_−ε1/ε2_at_633_nm": 0.16, "colour_CIELAB": {"L*": 77, "a*": 1, "b*": 5, "C*": 5}, "sunlight_absorbed_by_an_opaque_piece_percent": 42, "daylight_through_a_10_nm_film_percent": 28, "width_of_hyperbolic_range_eV": 0.0, "absorption_of_a_small_sphere_in_water_um2_per_um3": {"400 to 700 nm": 17, "700 to 1350 nm": 5.1}, "mean_interband_ε2_from_800_to_2500_nm": 38}, "ground_state": {"method": "r²SCAN+rVV10", "program": "dft", "energy_above_hull_meV_per_atom": 105, "magnetic_order": "none"}, "notes_on_the_results": {"notes": ["The free electrons' plasma energy is 3.41 eV (4.3 along a, 2.8 along b and 2.9 along c). The plasmon is given for light polarised along a, where the crystal conducts best. With the transitions between bands, the lowest plasmon lies at 10.76 eV, where that polarisation's ε₁ rises through zero and ε₂, with the free electrons' part, is 0.63.", "For light polarised along a, the ε₂ of the transitions between bands is already over 1 at 0.3 eV, the lowest energy that is looked at, so no onset is given. A clear window, in which it stays under 1 just above the plasmon, is looked for only where the plasmon lies under 5 eV.", "At 633 nm, by axis, ε is −6.4 + 18i along a, −3.6 + 18i along b and 1.6 + 15i along c. Depending on the polarisation, it reflects 60% along a, 56% along b and 47% along c, a contrast of 12 points by the unrounded values.", "The absorption of a small sphere of it in water has no strong, clear peak between 0.5 and 5 eV, but rises to 89 μm² per μm³ by 5 eV. The sphere's plasmon needs ε₁ near −3.5 and a small ε₂.", "From 1.87 eV to 3.58 eV, ε₁ is negative for one polarisation and positive for another, and that is the widest of several such stretches. But to count as hyperbolic it has to be larger in size than ε₂ in both, and no such range is 0.05 eV wide. Within that stretch it comes nearest at 3.00 eV, where ε is −3.9 + 13i along a, 0.67 + 14i along b and 4.3 + 14i along c."]}, "run_times": {"this_property": ["r²SCAN+rVV10 single point with independent-particle optics (10 atoms, 200 k-points, 100-point k-mesh for the optics, 167 bands, k·p interpolation between the k-points): 3.6 min on 4 vCPUs (AMD EPYC)."]}}